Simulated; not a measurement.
{"formula": "LiMnHP2O7", "space_group": "P-1", "property": "Bader charges", "method": {"name": "r²SCAN+U (U = 1.7 eV on Mn), with Bader's analysis of the density", "program": "our DFT code", "known_error": "In our tests on over 100 crystals, our DFT code's and VASP's mean charges of an element differed by 0.01 e in the median, and by about 0.3 e at most, in perchlorates, where our DFT code's match a calculation with all the electrons."}, "notes": ["Sites are numbered by element in the order of the structure's list, and are given only where an element's atoms differ by 0.05 e or more.", "A Bader charge is not an oxidation state: in a salt it's usually smaller, and in an alloy it also counts how the atoms share the space.", "Our own script averages the atoms' charges, and gives any maximum of the density on a bond between two like atoms of a non-metal or metalloid to those atoms.", "The remaining notes are on the crystal's structure and ground state.", "In our tests on oxides of divalent Mn or Ni, the gap in r²SCAN with a U was mostly too narrow, by up to 1.8 eV.", "r²SCAN+U can choose the wrong magnetic order, or give one to a crystal that really has none."], "values": {"mean_charges_e": {"Li": 0.93, "Mn": 1.62, "H": 0.67, "P": 3.88, "O": -1.57}, "charges_of_unlike_sites_e": {"O1": -1.57, "O2": -1.6, "O3": -1.58, "O4": -1.55, "O5": -1.62, "O6": -1.49, "O7": -1.55}, "mean_basin_volumes_Å3": {"Li": 3.9, "Mn": 10.1, "H": 1.2, "P": 2.8, "O": 15.3}}, "structure": {"cell": {"a": 6.496, "b": 6.462, "c": 6.577, "alpha": 88.19, "beta": 69.4, "gamma": 82.95}, "sites": [["Li", "2i", 0.2266, 0.3938, 0.343], ["Mn", "2i", 0.1046, 0.1526, 0.7757], ["H", "2i", 0.347, 0.6599, 0.9957], ["P", "2i", 0.227, 0.6577, 0.7296], ["P", "2i", 0.36, 0.892, 0.3157], ["O", "2i", 0.0537, 0.8251, 0.8629], ["O", "2i", 0.1283, 0.481, 0.6649], ["O", "2i", 0.2284, 0.0953, 0.4219], ["O", "2i", 0.2314, 0.7639, 0.2199], ["O", "2i", 0.3889, 0.7477, 0.5163], ["O", "2i", 0.3915, 0.5809, 0.8508], ["O", "2i", 0.4054, 0.0957, 0.8287]], "relaxed_in": "r²SCAN+U (U = 1.7 eV on Mn)", "starting_structure": "a calculated one from the Materials Project"}, "ground_state": {"method": "r²SCAN+U", "program": "our DFT code", "energy_above_hull_meV_per_atom": 26, "magnetic_order": "antiferromagnetic"}, "run_times": {"this_property": ["Our DFT code, r²SCAN+U single point with Bader charges (48 atoms, 90 k-points, spin-polarised): 55 s on 16 vCPUs (AMD EPYC)."]}}